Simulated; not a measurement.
{"formula": "C4H7N3O3", "space_group": "P2_1/c", "property": "Bader charges", "method": {"name": "r²SCAN+rVV10, with Bader's analysis of the density", "program": "our DFT code", "known_error": "In our tests on over 100 crystals, our DFT code's and VASP's mean charges of an element differed by 0.01 e in the median, and by about 0.3 e at most, in perchlorates, where our DFT code's match a calculation with all the electrons."}, "notes": ["Sites are numbered by element in the order of the structure's list, and are given only where an element's atoms differ by 0.05 e or more.", "A Bader charge is not an oxidation state: in a salt it's usually smaller, and in an alloy it also counts how the atoms share the space.", "Our own script averages the atoms' charges, and gives any maximum of the density on a bond between two like atoms of a non-metal or metalloid to those atoms.", "The remaining notes are on the crystal's structure and ground state.", "In a crystal of molecules, the gap in r²SCAN+rVV10 was typically 35 to 45% narrower than by G₀W₀ in our tests."], "values": {"mean_charges_e": {"C": 0.55, "H": 0.2, "O": -0.58, "N": -0.61}, "charges_of_unlike_sites_e": {"C1": 0.3, "C2": 0.39, "C3": 0.41, "C4": 1.11, "H1": 0.07, "H2": 0.16, "H3": 0.09, "H4": 0.11, "H5": 0.18, "H6": 0.2, "H7": 0.57, "N1": -1.35, "N2": 0.88, "N3": -1.36}, "mean_basin_volumes_Å3": {"C": 9.3, "H": 4.8, "O": 15.7, "N": 9.9}}, "structure": {"cell": {"a": 8.811, "b": 9.797, "c": 6.895, "beta": 97.72}, "sites": [["C", "4e", 0.0963, 0.035, 0.2429], ["C", "4e", 0.1489, 0.2138, 0.7491], ["C", "4e", 0.268, 0.1333, 0.7134], ["C", "4e", 0.3351, 0.1521, 0.1795], ["H", "4e", 0.0198, 0.5622, 0.3204], ["H", "4e", 0.0372, 0.192, 0.7876], ["H", "4e", 0.0983, 0.0065, 0.3958], ["H", "4e", 0.1403, 0.5493, 0.6641], ["H", "4e", 0.2808, 0.0238, 0.7125], ["H", "4e", 0.3979, 0.062, 0.1496], ["H", "4e", 0.4858, 0.189, 0.6251], ["O", "4e", 0.1598, 0.7227, 0.0611], ["O", "4e", 0.3392, 0.6467, 0.4754], ["O", "4e", 0.3628, 0.6324, 0.9677], ["N", "4e", 0.1933, 0.1532, 0.227], ["N", "4e", 0.2862, 0.7374, 0.002], ["N", "4e", 0.382, 0.2193, 0.6706]], "relaxed_in": "r²SCAN+rVV10", "starting_structure": "a measured one from the Crystallography Open Database"}, "ground_state": {"method": "r²SCAN+rVV10", "program": "our DFT code", "energy_above_hull_meV_per_atom": 403, "magnetic_order": "none"}, "notes_on_the_results": {"notes": ["The remaining notes are on the crystal's structure and ground state.", "Its volume ends 7% smaller than in the measured structure from which it began. The calculation leaves out thermal and zero-point expansion."]}, "run_times": {"this_property": ["Our DFT code, r²SCAN+rVV10 single point with Bader charges (68 atoms, 72 k-points): 38 s on 16 vCPUs (Intel Xeon)."]}}